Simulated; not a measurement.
{"formula": "HfNiPtCu", "space_group": "I-4m2", "property": "optical response and colour of a metal", "method": {"name": "r²SCAN", "program": "dft", "known_error": "In our tests on 21 metals, its reflectance near 633 nm missed the measured one by 4 percentage points in the median, but by 19 to 28 in copper, TiN and AuAl₂, and in an earlier test by 38 in VN."}, "notes": ["The spectrum is that of independent particles, without local fields or spin–orbit coupling. The free electrons' damping isn't calculated, but taken as 0.1 eV. The transitions between bands are smeared by 0.1 eV, and their lifetimes, which would smooth peaks and dips, are left out.", "A reflectance is a flat surface's at normal incidence, and the colour is that of its mirror reflection in daylight. They and ε are means over polarisations. The film is free-standing and has that mean ε, and the sunlight is AM1.5G. The sphere is far smaller than the wavelength, and a value for a range is a mean over photon energy.", "r²SCAN puts the filled d bands of Cu too high, so any transitions from them begin too low, in a true metal by some tenths of an eV.", "The lowest plasmon is taken as the first energy at which ε₁ rises through zero with an ε₂ under 2, or under 5 if that zero is sharp. The strongest peak of energy loss can lie far higher. Over 8 eV ε₁ often grazes zero, so the plasmon can be many eV wide, and another zero could have counted. Its energy hasn't been tested against measurement."], "structure": {"cell": {"a": 3.871, "c": 7.649}, "sites": [["Hf", "2a", 0, 0, 0], ["Ni", "2c", 0, 0.5, 0.25], ["Pt", "2d", 0, 0.5, 0.75], ["Cu", "2b", 0, 0, 0.5]], "relaxed_in": "r²SCAN", "starting_structure": "a calculated one from the Alexandria database"}, "values": {"unscreened_plasma_energy_of_free_electrons_eV": 4.67, "least_unscreened_plasma_energy_over_polarisations_eV": 4.2, "polarisation_of_plasmon_and_onset": "along c", "lowest_plasmon_eV": 16.26, "interband_onset_eV": 0.51, "reflectance_percent": {"450 nm": 53, "550 nm": 53, "633 nm": 53, "650 nm": 54}, "permittivity_at_633_nm": {"ε1": 6.2, "ε2": 24}, "interband_ε2": {"0.5 eV": 1.6, "0.75 eV": 2.8, "1 eV": 11, "1.25 eV": 29, "1.5 eV": 27, "2 eV": 23, "3 eV": 18, "5 eV": 12}, "colour_CIELAB": {"L*": 78, "a*": -1, "b*": 0, "C*": 1}, "sunlight_absorbed_by_an_opaque_piece_percent": 46, "daylight_through_a_10_nm_film_percent": 19, "width_of_hyperbolic_range_eV": 0.07, "absorption_of_a_small_sphere_in_water_um2_per_um3": {"400 to 700 nm": 11, "700 to 1350 nm": 3.9}, "mean_interband_ε2_from_800_to_2500_nm": 15}, "ground_state": {"method": "r²SCAN", "program": "dft", "energy_above_hull_meV_per_atom": 39, "magnetic_order": "none"}, "notes_on_the_results": {"notes": ["The free electrons' plasma energy is 4.67 eV (4.2 across c and 5.5 along c). The plasmon is given for light polarised along c, where the crystal conducts best. That polarisation's ε₁ first rises through zero at 0.92 eV, but with an ε₂ of 8.5 that is too damped to count as a plasmon. The lowest zero that is sharp, or has little loss, is the plasmon at 16.26 eV.", "Up to 8 eV, the mean ε₂ of the transitions between bands has a local peak of 30 at 1.4 eV. For light polarised along c, the ε₂ of the transitions between bands first reaches 1 at 0.51 eV. A clear window, in which it stays under 1 just above the plasmon, is looked for only where the plasmon lies under 5 eV.", "At 633 nm, depending on the polarisation, it reflects 55% across c and 49% along c, a contrast of 5 points by the unrounded values.", "Between 0.5 and 5 eV, a small sphere of it in water absorbs with its most prominent peak at 0.68 eV, where its cross-section for each volume is 6.0 μm² per μm³ and ε is −2.8 + 8.4i for the polarisation that absorbs most. By 5 eV that cross-section has risen further, to 42. The sphere's plasmon needs ε₁ near −3.5 and a small ε₂.", "From 0.78 eV to 0.85 eV the crystal is hyperbolic: ε₁ is negative for one polarisation and positive for another, and in both larger in size than ε₂. The loss matters least at 0.82 eV, where ε is 12 + 7.3i across c and −13 + 7.8i along c. Its lower end is set by the positive ε₁, and just beyond it ε is 7.3 + 7.3i across c. Its upper end is set by the negative ε₁, and just beyond it ε is −7.5 + 7.7i along c."]}, "run_times": {"this_property": ["r²SCAN single point with independent-particle optics (4 atoms, 1,024 k-points, 75 bands, k·p interpolation between the k-points): 58 s on 4 vCPUs (AMD EPYC)."]}}